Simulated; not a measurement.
{"formula": "LiInO2", "space_group": "I4_1/amd", "property": "vacancy", "of": {"defect": "In vacancy", "charge": 0}, "method": {"name": "r²SCAN supercell, relaxed in a fixed cell", "program": "dft", "known_error": "In 25 pure metals the vacancy's energy was 0.3 eV from the measured one on average and up to 1.1 eV off, and five vacancies other than O's in compounds with a gap were 0.2 to 1.1 eV too low; no alloy or metallic compound was checked, and of magnetic compounds only two oxides, whose O vacancies were 0.3 and 0.9 eV too high."}, "notes": ["Only the neutral defect was calculated, though in a crystal with a gap a charged one may cost less.", "The remaining notes are on the crystal's structure and ground state.", "The gap in r²SCAN is typically 20 to 30% too narrow, by our tests."], "structure": {"origin_choice": 2, "cell": {"a": 4.325, "c": 9.319}, "sites": [["Li", "4a", 0, 0.75, 0.125], ["In", "4b", 0, 0.25, 0.375], ["O", "8e", 0, 0.25, 0.141]], "relaxed_in": "r²SCAN", "starting_structure": "a calculated one from the Materials Project"}, "values": {"formation_energy_with_its_atom_put_in_its_element_eV": null, "element_as": null, "change_of_net_moment_muB": null}, "ground_state": {"method": "r²SCAN", "program": "dft", "energy_above_hull_meV_per_atom": 0, "magnetic_order": "none"}, "notes_on_the_results": {"notes": ["Its energy isn't settled. One Li lies 7.3 Å away, about as far as the supercell reaches, yet its bond to one O, which is 5.0 Å from the defect, goes from 2.48 to 2.87 Å. So the distortion may be that of the defect and its copies together, and a lone one's may differ. In a supercell of 96 atoms that repeats every 10.3 Å, the calculation gave 8.20 eV for the vacancy, against tetragonal In (space group I4/mmm). The cell's net moment changed by 1.00 μB. A lone vacancy's energy in this crystal may be very different, so nothing here counts as a value. A learned potential (PET-OMat) gave DFT its first guess. Five further starting structures for DFT had a new bond between two of the vacancy's anions, or one anion moved into the empty site. One of the second kind gave the lowest form."]}, "run_times": {"this_property": ["The learned potential PET-OMat, relaxations of a supercell with a vacancy (95 atoms, 1 defect position): 1.8 min on 16 vCPUs (AMD EPYC).", "r²SCAN relaxation in a fixed cell, 15 runs (8 k-points): from 32 s (95 atoms, 5 steps) to 2.5 min (95 atoms, spin-polarised, 10 steps) on 16 vCPUs (AMD EPYC), summing to 20 min.", "r²SCAN single point, 17 runs (95 atoms): from 22 s (8 k-points) to 96 s (18 k-points, spin-polarised) on 16 vCPUs (AMD EPYC), summing to 14 min.", "r²SCAN single point, 2 runs (8 atoms): 6 s (96 k-points) and 12 s (216 k-points) on 4 vCPUs (AMD EPYC).", "Together these used 9.6 vCPU-hours.", "Its runs, timed or not, include those on the perfect crystal, but not any shared ones behind its element's energy."]}}